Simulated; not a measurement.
{"formula": "Sr2HfO4", "space_group": "P4_2/ncm", "property": "lattice thermal conductivity", "of": {"temperature_K": 300}, "method": {"name": "the phonons' Boltzmann equation with three-phonon, four-phonon and isotope scattering, and wave-like tunnelling between branches, on forces from r²SCAN", "program": "The DFT code, phono3py 4.13 and FourPhonon 1.3, with our own scripts for the force constants", "known_error": "In our test of r²SCAN near 300 K on 7 crystals with such strongly damped phonons, it was typically a factor of 1.4 from the measured value, and mostly too low."}, "notes": ["The crystal is taken as perfectly ordered, and any mixing of its elements on one kind of site, as in a solid solution, would usually lower the conductivity, and greatly if their masses differ widely.", "The conductivity is a mean over directions, for the perfect lattice as it is at 0 K, whether or not that survives to this temperature.", "The force constants were fitted to the forces in 50 randomly displaced supercells, with Born charges found by perturbation theory with r²SCAN.", "The strongest bonds set the cubic forces' share, which says little of a loosely held atom.", "The carriers' medians are weighted by the heat that each mode carries, and that of the free path needn't be the product of the other two. These medians follow whichever modes still carry the heat, so more scattering can raise them.", "Branches are counted from the lowest at each wavevector.", "The phonons' mesh has 243 wavevectors, and a listed mode's share of the heat is that of all its equivalent wavevectors together. The modes nearest Γ also stand for the longer waves that the mesh misses, so their shares, and those of the lowest frequencies, depend on the mesh.", "Tunnelling between branches is in the conductivity, and is left out of the shares of the heat and of the medians.", "The grains' walls are taken to scatter every phonon. The values by axis within one grain have the bulk crystal's tunnelling.", "An element's sites are numbered in the order in which the structure lists them.", "Wavevectors q are in the reciprocal axes of the conventional cell.", "The values leave out spin–orbit coupling.", "The remaining notes are on the crystal's structure and ground state.", "The gap in r²SCAN is typically 20 to 30% too narrow, by our tests."], "caution": "Some of these results are doubtful; see the notes after them.", "values": {"conductivity_W_per_m_K": 2.3, "conductivity_by_axis_W_per_m_K": {"a": 2.8, "b": 2.8, "c": 1.5}, "isotopically_pure_conductivity_W_per_m_K": 2.3, "conductivity_in_100_nm_grains_W_per_m_K": 2.0, "conductivity_by_axis_within_one_100_nm_grain_W_per_m_K": {"a": 2.3, "b": 2.3, "c": 1.4}, "frequency_below_which_heat_is_carried_in_100_nm_grains_cm-1": {"50%": 73, "90%": 337}, "percent_of_heat_by_the_lowest_three_branches_in_100_nm_grains": 43, "lattice_thermal_diffusivity_mm2_per_s": 1.0, "isochoric_heat_capacity_MJ_per_m3_K": 2.29, "heat_carriers": {"median_free_path_nm": 5.9, "median_speed_km_per_s": 2.7, "median_lifetime_ps": 2.9, "percent_of_heat_capacity_that_carries_half_the_heat": 1.5}, "frequency_below_which_heat_is_carried_cm-1": {"50%": 58, "90%": 316}, "percent_of_heat_by_frequency_cm-1": {"0 to 50": 39, "50 to 100": 26, "100 to 150": 10, "150 to 200": 5, "200 to 250": 4, "250 to 300": 5, "300 to 350": 3, "350 to 400": 2, "400 to 450": 0, "450 to 500": 1, "over 500": 5}, "percent_of_heat_by_branch": {"1": 16, "2": 23, "3": 14, "4": 3, "5": 5, "6": 1, "7 to 84": 38}, "modes_that_carry_the_most_heat": [{"branch": 1, "at": "q = (1/9, 0, 0)", "equivalent_wavevectors": 4, "frequency_cm-1": 19, "speed_km_per_s": 3.0, "lifetime_ps": 47, "percent_of_heat": 6.2}, {"branch": 2, "at": "q = (1/9, 0, 0)", "equivalent_wavevectors": 4, "frequency_cm-1": 24, "speed_km_per_s": 3.7, "lifetime_ps": 29, "percent_of_heat": 5.7}, {"branch": 3, "at": "q = (1/9, 1/9, 0)", "equivalent_wavevectors": 4, "frequency_cm-1": 53, "speed_km_per_s": 5.3, "lifetime_ps": 13, "percent_of_heat": 4.8}, {"branch": 3, "at": "q = (1/9, 0, 0)", "equivalent_wavevectors": 4, "frequency_cm-1": 34, "speed_km_per_s": 4.9, "lifetime_ps": 11, "percent_of_heat": 3.9}, {"branch": 2, "at": "q = (1/9, 1/9, 0)", "equivalent_wavevectors": 4, "frequency_cm-1": 28, "speed_km_per_s": 3.0, "lifetime_ps": 29, "percent_of_heat": 3.6}, {"branch": 2, "at": "q = (1/9, 0, 1/3)", "equivalent_wavevectors": 8, "frequency_cm-1": 36, "speed_km_per_s": 3.2, "lifetime_ps": 8.0, "percent_of_heat": 2.9}, {"branch": 2, "at": "q = (2/9, 1/9, 0)", "equivalent_wavevectors": 8, "frequency_cm-1": 43, "speed_km_per_s": 2.8, "lifetime_ps": 16, "percent_of_heat": 2.8}, {"branch": 2, "at": "q = (2/9, 1/9, 1/3)", "equivalent_wavevectors": 16, "frequency_cm-1": 50, "speed_km_per_s": 2.7, "lifetime_ps": 5.6, "percent_of_heat": 1.9}], "heat_capacity_weighted_anharmonic_linewidth_percent_of_frequency": 4.8, "cubic_forces_at_classical_thermal_displacements_percent_of_harmonic": 15, "four_phonon_percent_of_heat_carrying_phonons_scattering": 11, "tunnelling_percent_of_conductivity": 28}, "structure": {"origin_choice": 2, "cell": {"a": 5.821, "c": 12.575}, "sites": [["Sr", "8i", 0.0139, 0.0139, 0.1483], ["Hf", "4c", 0, 0, 0.5], ["O", "4a", 0.75, 0.25, 0], ["O", "4e", 0.25, 0.25, 0.4736], ["O", "8i", 0.0444, 0.0444, 0.6636]], "relaxed_in": "r²SCAN", "starting_structure": "a calculated one from the Materials Project"}, "ground_state": {"method": "r²SCAN", "program": "dft", "energy_above_hull_meV_per_atom": 11, "magnetic_order": "none"}, "notes_on_the_results": {"notes": ["The conductivity would be 12% higher without four-phonon scattering, and 1% lower in the relaxation-time approximation.", "Our own correction for the longest sound waves, which phono3py's mesh samples poorly, gives 8% of the conductivity.", "Tunnelling isn't calculated again for the mean values without four-phonon scattering, with one isotope of each element and in grains, but is held at 0.65 W/(m K).", "By the fitted force constants, the lowest optical mode at Γ is 47 cm⁻¹, moving the atoms mostly perpendicular to c, with 88% of its kinetic energy on O (47% on O1 and 40% on O2) and 12% on Sr; and the lowest mode of the waves that double the cell, at Z, is 36 cm⁻¹, moving the atoms mostly perpendicular to c, with 37% of its kinetic energy on Sr, 35% on Hf and 28% on O (13% on O1 and 11% on O2). Under 40 cm⁻¹ the fit can be off by tens of cm⁻¹, and can hide a weak instability.", "At 300 K its phonons are strongly damped. Heat then also shifts their frequencies, which is left out, and can change the value by a third or more.", "A separate calculation of its harmonic spectrum, by frozen waves, found no imaginary mode at its own wavevectors."]}, "run_times": {"this_property": ["Drawing of randomly displaced supercells: 2 s on 4 vCPUs (AMD EPYC).", "r²SCAN single point, 48 runs: from 11 s (84 atoms, 3 k-points) to 61 s (140 atoms, 6 k-points) on 16 vCPUs (AMD EPYC), summing to 23 min.", "r²SCAN single point, 6 runs (84 atoms, 2 k-points): 26 to 32 s each on 4 vCPUs (AMD EPYC), summing to 3.0 min.", "r²SCAN DFPT permittivity and Born charges with their ground state (28 atoms, 32 k-points, further k-points of its own for the field's response): 34 s on 16 vCPUs (AMD EPYC).", "phono3py and FourPhonon, phonon Boltzmann transport with three-phonon scattering and randomly sampled four-phonon processes, after a fit of force constants to given forces (28 atoms, 243 three-phonon q-points): 7.7 min on 16 vCPUs (Intel Xeon).", "Together these used 8.4 vCPU-hours."]}}